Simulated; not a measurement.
{"formula": "Mg3InGaO6", "space_group": "R3m", "property": "band gap under pressure", "method": {"name": "r²SCAN, from cells of slightly less and more volume with the shape and atoms relaxed, at 0 K", "program": "dft", "known_error": "In our tests of r²SCAN on nine mostly stiff crystals without moments, the gap's dE/d ln V was on average 1.0 eV from the measured one and its dE/dP 7 meV per GPa, though a soft crystal's error per GPa can be many times that."}, "notes": ["The remaining notes are on the crystal's structure and ground state.", "The gap in r²SCAN is typically 20 to 30% too narrow, by our tests."], "values": {"gap_slope_with_pressure_meV_per_GPa": 27.3, "gap_slope_with_log_volume_eV": -4.09, "least_direct_gap_slope_with_log_volume_eV": -3.72, "hydrostatic_bulk_modulus_GPa": 150}, "structure": {"cell": {"a": 3.319, "c": 40.596}, "sites": [["Mg", "3a", 0, 0, 0], ["Mg", "3a", 0, 0, 0.1208], ["Mg", "3a", 0, 0, 0.5169], ["In", "3a", 0, 0, 0.2584], ["Ga", "3a", 0, 0, 0.3941], ["O", "3a", 0, 0, 0.0612], ["O", "3a", 0, 0, 0.1692], ["O", "3a", 0, 0, 0.3467], ["O", "3a", 0, 0, 0.4418], ["O", "3a", 0, 0, 0.5654], ["O", "3a", 0, 0, 0.9519]], "relaxed_in": "r²SCAN", "starting_structure": "a calculated one, made by putting other elements into a structure from the Materials Project or the Crystallography Open Database and relaxing it with the learned potential PET-OMat"}, "ground_state": {"method": "r²SCAN", "program": "dft", "energy_above_hull_meV_per_atom": 52, "band_gap_eV": 2.84, "magnetic_order": "none"}, "notes_on_the_results": {"notes": ["With 2% less and more volume (steps of 0.02 in ln V), and the shape and atoms relaxed, the pressure changes by +3.12 and −2.87 GPa, which is a bulk modulus of 150 GPa. Each 1% of volume changes a by 0.32% and c by 0.35%.", "The r²SCAN gap changes by +80 meV when squeezed and by −83 meV when stretched, so dE/d ln V is −4.09 eV and dE/dP is 27.3 meV per GPa.", "The least direct gap changes by +73 meV when squeezed and by −76 meV when stretched, so its dE/d ln V is −3.72 eV and its dE/dP is 24.8 meV per GPa."]}, "run_times": {"this_property": ["r²SCAN relaxation in a fixed cell, 5 runs (11 atoms, 361 k-points): from 5 s (3 steps) to 23 s (6 steps) on 16 vCPUs, summing to 75 s.", "r²SCAN single point with band energies, 3 runs (11 atoms, 100 k-points, bands at 40 k-points): 22 to 23 s each on 4 vCPUs (Intel Xeon), summing to 67 s.", "Together these used 24 vCPU-minutes."]}}